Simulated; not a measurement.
{"formula": "LaInS3", "space_group": "Pnma", "property": "point defect", "of": {"defect": "N on S's site", "site": ["S", "4c", 0.4756, 0.25, 0.1151]}, "method": {"name": "r²SCAN supercell at one k-point, searched from several starting structures in PBEsol, corrected for its size, and set against HSE06's band edges", "program": "VASP 6.6.1, with our DFT code for the band edges and the permittivity, and pydefect 0.10.1 for the correction", "known_error": "Twenty-four acceptors' levels were 0.26 eV from measured ones on average, and mostly too deep; formation energies were 0.5 eV off for Schottky and Frenkel pairs, nearly all in halides, and a like calculation of neutral oxygen vacancies was 0.8 eV off."}, "notes": ["N₂ is taken as no richer than at 1000 K and 1 bar, and all else is at 0 K.", "Only the nearest neighbours are listed, so longer bonds may be left out.", "The remaining notes are on the crystal's structure and ground state.", "The gap in r²SCAN is typically 20 to 30% too narrow, by our tests."], "caution": "Some of these results are doubtful; see the notes after them.", "structure": {"cell": {"a": 8.061, "b": 4.034, "c": 13.656}, "sites": [["La", "4c", 0.0942, 0.25, 0.1692], ["In", "4c", 0.3387, 0.25, 0.9414], ["S", "4c", 0.1824, 0.25, 0.783], ["S", "4c", 0.3491, 0.25, 0.5118], ["S", "4c", 0.4756, 0.25, 0.1151]], "relaxed_in": "r²SCAN", "starting_structure": "a calculated one from the Open Quantum Materials Database"}, "values": {"host_band_gap_eV": 1.79, "stable_charges": [1, -1], "transition_levels": [{"charges": "+1/-1", "above_valence_band_eV": 0.82, "below_conduction_band_eV": 0.97}], "formation_energy_with_fermi_level_at_valence_band_top_eV": {"+1": 1.83, "-1": 3.47}, "formation_energy_with_fermi_level_in_mid_gap_eV": 2.58, "growth_for_these_energies": {"favours_the_defect": "most", "chemical_potentials_from_elements_at_0_K_eV": {"N": -1.03, "S": -1.06}, "in_equilibrium_with": ["the phases into which the crystal would decompose, in its place", "N₂ gas at 1000 K and 1 bar", "solid La₃In₅S₁₂ from Alexandria", "solid La₃InS₆ from the Materials Project", "solid InS from the Materials Project"]}}, "ground_state": {"method": "r²SCAN", "program": "our DFT code", "energy_above_hull_meV_per_atom": 20, "magnetic_order": "none"}, "notes_on_the_results": {"notes": ["Charges from +1 to −1 were calculated, in a supercell of 80 atoms whose images lie 11.4 Å apart. There, at one mean-value k-point, away from Γ, VASP relaxed eleven defect structures with PBEsol, and then, with r²SCAN, the best at each charge that the defect held. A relaxation stops, often at its first step in the second functional, once it is predicted to gain under 4 meV more in the first or 8 meV in the second, and that gain is counted. One that runs out of steps may have up to 50 meV left. The size correction (after Kumagai and Oba) uses a static permittivity of 24 to 25 by axis. Of three sites it is on the one that is lowest at a charge of −1, by 0.40 and 0.58 eV in PBEsol. Its other charges were started only there, and on another site its levels may differ.", "Aligned by the mean electrostatic potential, HSE06's valence-band top lies 0.33 eV below r²SCAN's, and its conduction-band bottom 0.12 eV above r²SCAN's, whose gap is 1.34 eV with the supercell's settings. Unless it is said below, a deep level stays put while those edges move, so its depth changes by that edge's shift.", "The level (+1/−1) takes more than one electron at once (negative U), and there the charge 0 lies 0.28 eV higher with its hole self-trapped (and its self-interaction taken out).", "At a charge of −1, it has 3 In at 2.22 Å and 1 La at 2.51 Å, where S had 3 In at 2.62 Å and 2 La at 3.10 to 3.16 Å (of which 1 La is now 3.58 Å away), and lies 0.4 Å off the site. At a charge of +1, it has 3 In at 2.17 to 2.23 Å and 1 La at 2.53 Å, where S had 3 In at 2.62 Å and 2 La at 3.10 to 3.16 Å (of which 1 La is now 3.80 Å away), and lies 0.6 Å off the site, and one In atom has moved 0.7 Å towards the defect's site, and two S have formed a bond of 2.06 Å.", "These energies put the crystal 20 meV per atom above its competing phases of other formulas, which is within the functional's error, so it is taken as level with them, which narrows the chemical potentials' range or fixes them.", "The following capture's numbers are only for information, and aren't settled, since one of its two states is never stable. At a charge of 0 the defect can capture an electron from the conduction-band bottom, which frees 1.26 eV. The atoms then move, by 4.6 amu^½ Å in mass-weighted distance, and give 0.71 eV to phonons, so the emission peaks at 0.54 eV. Of that relaxation, 0.14 eV is the correction for the cell's size, mostly for the ions' polarisation beyond it. The motion and its forces are only those within the cell. By the forces that set off that motion, the phonons' mean energy is 27 meV, and so the Huang–Rhys factor is 27. That makes the band 0.32 eV wide at half its height in the cold, and 0.47 eV at 300 K. The two states' parabolas cross 0.10 eV up, which is the classical barrier to capture without light. Any error in HSE06's gap passes into these energies. This capture is at the level (0/−1), 0.54 eV above the valence-band top and 1.26 eV below the conduction-band bottom. That isn't among the levels above, since the state at a charge of 0 misses being stable by 0.28 eV where it comes nearest. In that state the hole traps itself. It is shared by two S, which close from 3.16 to 2.80 Å and hold 36% and 31% of its orbital.", "Much of the conduction-band bottom lies on La, whose 4f levels r²SCAN misplaces, so the defect's levels are less sure than usual.", "With the Fermi level at the valence-band top, the formation energy is 2.93 eV at a charge of 0. By these runs that charge is never stable."]}, "run_times": {"this_property": ["Our DFT code, r²SCAN single point (20 atoms, 24 k-points): 8 s on 4 vCPUs (AMD EPYC 9R45).", "Our DFT code, HSE06 single point with band energies (20 atoms, 32 k-points, bands at 2 k-points): 3.7 min on 32 vCPUs (Intel Xeon).", "Our DFT code, r²SCAN single point with band energies (20 atoms, 48 k-points, bands at 4 k-points): 32 s on 4 vCPUs (Intel Xeon Platinum 8488C).", "Our DFT code, r²SCAN DFPT Γ-point phonons, permittivity and Born charges with their ground state (20 atoms, 36 k-points, further k-points of its own for the field's response): 98 s on 16 vCPUs (AMD EPYC).", "pydefect, finite-size charge corrections, 17 runs: 2 to 5 s each on 4 vCPUs, summing to 42 s.", "Its runs, timed or not, include those on the perfect crystal, and any on an element, but not those behind its hull of competing phases."]}}